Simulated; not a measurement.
{"material": "amorphous SiO₂/largely crystalline HfO₂ with an oxide layer of 75% Dy and 25% Ce", "family": "dipole layers between amorphous silica and largely crystalline hafnia", "design": {"dopant": "Ce", "codopant": "Dy", "share": 75}, "added_cations_1e14_per_cm2": {"Ce": 1.81, "Dy": 5.44}, "method": "Learned potentials made this structure. NEP89 quenched the two films, and PET-MAD relaxed them, and then, with every mass set to 25 u, melted the middle of the stack at 5000 K, held it at 3200 K for 4.5 ps, cooled it to 1400 K in 9 ps and then to 100 K, and relaxed it. r²SCAN in our DFT code at 500 eV (PAW, Γ point, dipole correction) then relaxed it for up to 12 steps, towards 0.12 eV/Å. Atoms tagged 0 stayed where the potentials put them, and those tagged 2 moved as one body. The undoped stacks' and crystalline oxides' values were calculated beforehand in our DFT code, with the same PAW files. A threshold shift is the vacuum step of a blank, which is the same stack with a layer of HfO₂, less this stack's. The learned potential is poor for open 4f shells, so it melted Y in place of Dy, and only the DFT relaxation tells the two apart. There Dy is trivalent, with its 4f electrons held in the core, so their levels are left out of the gap.", "check_against_measurements": "This method missed its check: for six elements, differences between mean shifts were 0.32 V off, where 0.25 was allowed and predicting no change gives 0.44. That supports a large change's direction, and not its size. The other quantities are unchecked. No measured shift was compared for Ce. Measured with Dy alone, in other stacks: about −0.25 V from a 1 nm cap, of which an unknown share reached the interface (Van Elshocht et al., Journal of Vacuum Science and Technology B 27, 209, 2009).", "limits": "There is no silicon channel, gate metal or fixed charge, and the layer was put at the interface by hand. The potentials have no explicit long-range electrostatics. PET-MAD's energies favour large dipoles more than r²SCAN's do, so it probably exaggerates differences between layers. The slab's free faces can set its gap. The melt's height is fixed by an assumed volume for each oxide, which the added thickness mostly repeats.", "note": "This is one small glass. Its step scatters from glass to glass by 0.6 to 1.2 V, depending on the layer, so only the mean of many is a prediction. A state's shares are as our DFT code divides it among the atoms, and another division would give other shares.", "caution": "Some of these results are doubtful; see the notes after them.", "zero_of_the_shifts": "The blank only adds HfO₂ to HfO₂, which should shift nothing, yet its vacuum step lies 0.26 ± 0.05 V from that of the stack with no layer, for an unknown cause. So the zero of these shifts is unsure by about that much, and those from the blank were mostly more negative than the measured ones.", "threshold_shift_of_all_cells_V": {"mean": -0.515, "standard_error": 0.065, "cells": 123, "mean_from_the_stack_with_no_layer": -0.246}, "r2SCAN": {"vacuum_step_hafnia_less_silica_eV": -0.253, "slab_gap_eV": 0.912, "highest_filled_state_shares": {"O": 0.95, "Si": 0.0, "Hf": 0.05, "Dy": 0.0, "Ce": 0.0}, "lowest_empty_state_shares": {"O": 0.03, "Si": 0.0, "Hf": 0.0, "Dy": 0.0, "Ce": 0.96}, "threshold_shift_V": -1.129, "largest_force_left_eV_per_angstrom": 0.145, "dopants": {"Ce": {"effective_coordination_number": 4.74, "oxygen_bond_angstrom": 2.232, "share_of_its_oxygens_on_Si": 0.8, "share_of_its_oxygens_on_Hf": 0.1}, "Dy": {"effective_coordination_number": 5.01, "oxygen_bond_angstrom": 2.256, "share_of_its_oxygens_on_Si": 0.52, "share_of_its_oxygens_on_Hf": 0.48}}, "Si_O_Si_bridges": 40, "oxygens_on_one_Si": 16, "O_O_bonds": 0}, "structure_from_the_learned_potentials": {"cell_angstrom": [10.5, 10.5, 29.0], "elements": "O O O O O O O O Si O Si O O O Si O Si O O Si O Si O O Si Si Si O O O Si O O O Si O Si O O O Si O O O O O O O O Si Si Si Si O Si O O O O Si O O Si O Si O Si O O O Si Si Hf O O Hf Hf O O O O Hf O O O O O Hf O Hf O O O O Hf O O Hf O Hf O Hf O O O O O O Hf O O O O Hf Hf Hf O Hf O O Hf O O O Hf O Hf O O O Hf Hf O O Hf O Hf O O O Hf O Hf O O O O Dy Ce O Dy Dy O O O O O O Dy O Dy Dy Ce O O", "tags": "001010101101101100101000000111100101010101101000101000101111001110101011212122221212212111121121211212122211222212112122112122122122112111121211111111111111111111111", "positions_angstrom": [[5.346, 7.885, 5.465], [6.791, 5.822, 5.866], [5.153, 7.988, 16.268], [0.037, 2.566, 6.681], [5.459, 5.969, 11.725], [3.437, 4.273, 8.1], [3.074, 4.543, 13.386], [1.665, 0.792, 5.713], [9.242, 7.263, 12.408], [7.86, 2.048, 10.21], [1.586, 2.216, 6.475], [7.217, 5.113, 9.796], [1.964, 10.451, 9.736], [2.336, 8.826, 7.211], [8.303, 0.694, 9.41], [1.559, 2.666, 9.925], [7.77, 0.373, 6.314], [4.191, 5.452, 5.841], [7.967, 3.526, 12.485], [1.474, 7.513, 7.688], [5.833, 2.119, 11.861], [8.383, 5.905, 6.135], [7.542, 0.557, 7.909], [5.347, 9.317, 7.661], [9.937, 8.491, 5.925], [5.214, 8.133, 8.776], [2.143, 9.734, 5.85], [2.654, 9.045, 11.867], [6.684, 9.203, 13.022], [3.852, 8.392, 9.645], [0.844, 1.091, 10.103], [5.153, 6.782, 7.861], [8.458, 3.424, 8.0], [2.862, 9.978, 15.285], [2.932, 2.97, 8.915], [3.225, 1.816, 12.264], [5.375, 6.476, 6.264], [7.871, 6.656, 11.737], [8.534, 5.994, 7.76], [2.502, 7.38, 13.876], [9.028, 3.075, 6.502], [8.077, 0.887, 12.592], [9.943, 5.017, 9.675], [8.937, 9.77, 6.015], [10.486, 6.969, 11.42], [9.098, 7.178, 5.388], [3.725, 9.862, 5.409], [1.899, 6.135, 6.908], [9.964, 0.8, 9.251], [8.52, 4.809, 8.871], [9.906, 8.896, 15.923], [2.922, 4.879, 6.669], [5.168, 9.394, 6.033], [10.449, 7.977, 7.379], [7.86, 9.831, 12.126], [0.84, 8.941, 5.146], [6.36, 7.716, 9.84], [0.592, 1.147, 11.689], [7.866, 9.986, 10.44], [3.833, 4.257, 14.884], [6.382, 10.398, 5.6], [2.355, 1.893, 7.861], [3.191, 9.658, 10.485], [4.166, 2.626, 9.881], [7.464, 2.178, 11.802], [8.192, 1.866, 5.806], [4.442, 1.69, 11.209], [2.261, 3.598, 5.877], [1.38, 7.016, 9.237], [8.988, 4.465, 5.65], [0.598, 6.01, 10.272], [6.65, 6.364, 10.699], [3.92, 2.577, 23.429], [7.933, 4.716, 15.51], [2.63, 4.33, 23.799], [5.654, 7.968, 18.274], [1.254, 4.329, 22.329], [0.132, 9.58, 22.032], [7.912, 6.073, 21.838], [7.906, 9.574, 21.838], [6.687, 6.25, 18.264], [3.916, 9.577, 23.43], [0.962, 2.085, 14.143], [5.385, 6.078, 22.031], [5.07, 7.828, 23.85], [6.708, 4.078, 20.252], [2.658, 9.578, 21.846], [2.876, 5.903, 19.728], [3.603, 5.566, 15.757], [1.061, 2.863, 15.999], [10.099, 1.814, 16.849], [7.876, 7.826, 23.79], [4.018, 1.292, 19.764], [1.515, 4.359, 20.224], [1.253, 7.83, 22.331], [1.537, 7.775, 20.217], [2.625, 0.828, 23.801], [3.033, 9.514, 19.691], [4.056, 7.608, 19.603], [3.922, 6.077, 23.427], [6.748, 0.945, 20.21], [6.505, 4.329, 22.324], [1.45, 0.81, 20.14], [10.317, 7.83, 23.854], [5.072, 4.328, 23.851], [2.628, 7.83, 23.802], [0.392, 4.654, 15.732], [1.652, 9.455, 18.23], [9.165, 9.577, 23.422], [2.662, 6.081, 21.845], [0.134, 2.58, 22.033], [5.381, 9.58, 22.034], [6.736, 8.011, 20.201], [9.166, 2.579, 23.422], [5.537, 2.619, 19.325], [7.961, 9.675, 19.66], [5.068, 0.829, 23.853], [2.501, 2.612, 19.716], [7.875, 0.83, 23.787], [10.315, 0.829, 23.851], [9.431, 5.968, 15.862], [9.338, 0.836, 19.548], [7.878, 4.331, 23.8], [1.998, 6.466, 18.041], [6.498, 0.83, 22.321], [7.908, 2.587, 21.839], [0.343, 0.614, 18.246], [0.137, 6.081, 22.038], [10.319, 4.327, 23.853], [7.052, 9.367, 17.938], [1.251, 0.829, 22.329], [9.166, 6.077, 23.425], [5.994, 0.781, 15.662], [5.43, 3.982, 14.594], [6.5, 7.829, 22.321], [4.302, 9.712, 18.19], [0.383, 7.714, 18.452], [9.802, 9.472, 17.481], [4.992, 2.634, 17.443], [2.66, 2.576, 21.847], [8.148, 6.176, 19.56], [5.382, 2.58, 22.033], [8.466, 2.764, 19.857], [3.969, 4.095, 19.54], [0.494, 7.662, 16.178], [1.758, 5.191, 11.066], [9.267, 4.492, 19.768], [6.613, 9.269, 15.286], [1.543, 3.172, 12.424], [10.375, 9.916, 14.823], [3.982, 0.818, 16.626], [1.582, 10.323, 13.613], [3.1, 2.915, 15.496], [8.515, 8.1, 15.631], [1.946, 2.001, 17.801], [9.176, 8.877, 12.44], [7.403, 2.635, 18.23], [4.462, 0.16, 10.659], [2.909, 7.573, 16.048], [9.264, 6.369, 13.746], [6.72, 2.804, 16.178], [7.076, 5.096, 13.531], [3.207, 6.673, 12.259], [9.274, 8.007, 19.738], [9.458, 6.308, 17.86]]}, "structure_after_r2SCAN": {"cell_angstrom": [10.5, 10.5, 29.0], "elements": "O O O O O O O O Si O Si O O O Si O Si O O Si O Si O O Si Si Si O O O Si O O O Si O Si O O O Si O O O O O O O O Si Si Si Si O Si O O O O Si O O Si O Si O Si O O O Si Si Hf O O Hf Hf O O O O Hf O O O O O Hf O Hf O O O O Hf O O Hf O Hf O Hf O O O O O O Hf O O O O Hf Hf Hf O Hf O O Hf O O O Hf O Hf O O O Hf Hf O O Hf O Hf O O O Hf O Hf O O O O Dy Ce O Dy Dy O O O O O O Dy O Dy Dy Ce O O", "tags": "001010101101101100101000000111100101010101101000101000101111001110101011212122221212212111121121211212122211222212112122112122122122112111121211111111111111111111111", "positions_angstrom": [[5.346, 7.885, 5.465], [6.791, 5.822, 5.866], [5.29, 8.22, 16.168], [0.037, 2.566, 6.681], [5.514, 6.108, 11.742], [3.437, 4.273, 8.1], [3.315, 4.466, 13.012], [1.665, 0.792, 5.713], [9.3, 7.451, 12.294], [7.881, 2.123, 10.182], [1.586, 2.216, 6.475], [7.229, 5.156, 9.804], [1.974, 10.462, 9.729], [2.336, 8.826, 7.211], [8.304, 0.753, 9.393], [1.545, 2.685, 9.892], [7.77, 0.373, 6.314], [4.191, 5.452, 5.841], [7.974, 3.641, 12.431], [1.474, 7.513, 7.688], [5.855, 2.137, 11.834], [8.383, 5.905, 6.135], [7.542, 0.557, 7.909], [5.347, 9.317, 7.661], [9.937, 8.491, 5.925], [5.214, 8.133, 8.776], [2.143, 9.734, 5.85], [2.842, 9.118, 11.83], [6.733, 9.313, 12.974], [3.832, 8.393, 9.579], [0.844, 1.094, 10.086], [5.153, 6.782, 7.861], [8.458, 3.424, 8.0], [3.109, 10.2, 15.193], [2.932, 2.97, 8.915], [3.26, 1.658, 12.24], [5.375, 6.476, 6.264], [7.935, 6.811, 11.647], [8.534, 5.994, 7.76], [2.157, 7.859, 13.803], [9.028, 3.075, 6.502], [8.124, 1.009, 12.566], [9.95, 5.043, 9.674], [8.937, 9.77, 6.015], [10.49, 7.167, 11.26], [9.098, 7.178, 5.388], [3.725, 9.862, 5.409], [1.899, 6.135, 6.908], [9.969, 0.831, 9.231], [8.52, 4.809, 8.871], [10.057, 9.222, 15.803], [2.922, 4.879, 6.669], [5.168, 9.394, 6.033], [10.449, 7.977, 7.379], [7.901, 9.958, 12.095], [0.84, 8.941, 5.146], [6.4, 7.783, 9.795], [0.612, 1.189, 11.672], [7.86, 10.066, 10.424], [4.077, 4.533, 14.5], [6.382, 10.398, 5.6], [2.355, 1.893, 7.861], [3.262, 9.69, 10.403], [4.132, 2.683, 9.93], [7.479, 2.278, 11.772], [8.192, 1.866, 5.806], [4.482, 1.666, 11.181], [2.261, 3.598, 5.877], [1.436, 6.997, 9.215], [8.988, 4.465, 5.65], [0.599, 6.065, 10.26], [6.676, 6.447, 10.675], [4.176, 2.986, 23.204], [8.1, 4.998, 15.41], [2.887, 4.739, 23.574], [5.876, 8.296, 18.155], [1.511, 4.737, 22.104], [0.389, 9.988, 21.808], [8.168, 6.481, 21.614], [8.163, 9.982, 21.613], [6.918, 6.599, 18.085], [4.173, 9.986, 23.205], [1.21, 2.307, 14.104], [5.642, 6.486, 21.807], [5.327, 8.236, 23.626], [6.987, 4.521, 20.016], [2.915, 9.986, 21.622], [3.135, 6.264, 19.515], [3.909, 6.17, 14.672], [1.25, 3.24, 15.877], [10.286, 2.202, 16.733], [8.133, 8.234, 23.566], [4.293, 1.739, 19.495], [1.781, 4.762, 19.983], [1.51, 8.238, 22.106], [1.776, 8.162, 19.981], [2.882, 1.236, 23.576], [3.228, 9.832, 19.495], [4.296, 7.98, 19.477], [4.179, 6.486, 23.202], [7.019, 1.37, 19.972], [6.762, 4.737, 22.099], [1.715, 1.194, 19.913], [10.573, 8.238, 23.63], [5.329, 4.736, 23.627], [2.885, 8.239, 23.578], [0.569, 5.007, 15.52], [1.87, 9.803, 17.995], [9.421, 9.986, 23.197], [2.918, 6.49, 21.621], [0.391, 2.988, 21.808], [5.637, 9.988, 21.809], [6.961, 8.422, 19.992], [9.423, 2.987, 23.198], [5.812, 3.051, 19.083], [8.213, 10.02, 19.422], [5.325, 1.237, 23.629], [2.762, 2.998, 19.504], [8.132, 1.238, 23.562], [10.572, 1.237, 23.626], [9.564, 6.277, 15.734], [9.598, 1.169, 19.38], [8.134, 4.739, 23.575], [2.326, 6.86, 17.783], [6.754, 1.238, 22.097], [8.165, 2.995, 21.614], [0.58, 0.958, 18.069], [0.394, 6.489, 21.813], [10.576, 4.735, 23.628], [7.248, 9.703, 17.713], [1.508, 1.237, 22.104], [9.423, 6.485, 23.2], [6.147, 1.025, 15.513], [5.648, 4.17, 14.436], [6.757, 8.238, 22.096], [4.524, 10.063, 18.031], [0.585, 8.049, 18.272], [9.959, 9.825, 17.356], [5.27, 2.974, 17.199], [2.917, 2.984, 21.622], [8.375, 6.442, 19.389], [5.639, 2.988, 21.809], [8.727, 3.074, 19.645], [4.226, 4.51, 19.263], [0.657, 8.013, 16.076], [1.687, 5.276, 11.161], [9.546, 4.797, 19.587], [6.743, 9.503, 15.212], [1.641, 3.195, 12.288], [10.537, 10.243, 14.712], [4.208, 1.144, 16.539], [1.806, 10.392, 13.503], [3.272, 3.526, 15.461], [8.694, 8.383, 15.504], [2.183, 2.347, 17.594], [9.245, 9.054, 12.389], [7.67, 3.029, 18.007], [4.541, 0.197, 10.484], [3.061, 8.016, 15.874], [9.366, 6.568, 13.627], [7.004, 3.009, 15.97], [7.241, 5.335, 13.429], [3.195, 6.8, 12.527], [9.492, 8.339, 19.544], [9.71, 6.589, 17.722]]}, "notes_on_the_results": {"known_limit": "Where our DFT code holds a lanthanide's 4f shell in the core, it uses pslibrary's PAW files with an added f projector. That projector was set by agreement with VASP, so a repeat in VASP isn't wholly independent. "}, "run_times": ["melt and quench of 2 cells with the learned potential PET-MAD, 64 runs (165 atoms): 2,135 to 6,013 s each on 4 vCPUs (AMD EPYC, Intel Xeon).", "r²SCAN relaxation in our DFT code, 128 runs (165 atoms): 300 to 4,334 s each on 16 vCPUs (AMD EPYC, Intel Xeon).", "HSE06 single point in our DFT code, 4 runs (165 atoms): 596 to 1,143 s each on 16 vCPUs (AMD EPYC, Intel Xeon)."]}